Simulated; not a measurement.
{"formula": "CaAl2O4", "space_group": "P2_1/c", "property": "Seebeck coefficient against doping and temperature", "of": {"carriers": "electrons"}, "method": {"name": "Boltzmann equation at a constant relaxation time, on HSE06's bands with spin–orbit coupling, as our own script fitted them to its levels and r²SCAN's", "program": "The DFT code and BoltzTraP2 26.3.1", "known_error": "In our only tests with gaps over 1 eV in r²SCAN, on three oxides and TiCoSb, whose gaps reach 2.2 eV, it fell short of all 14 measured coefficients, typically by a third. Our checks add no k-points between the lines that a note describes, so a value can occasionally be off by several times what they show, above all where many bands cross near an edge, as in a supercell."}, "notes": ["Each mass is that of one parabolic band with as many electrons and the same conductivity or Seebeck coefficient.", "The values without an axis are for grains of all orientations side by side. In so low a symmetry the axes are the conductivity's principal ones, which are found anew at each doping and temperature.", "While one sign of carrier conducts, the coefficient depends on how the relaxation time changes with energy, and not on its length. The second set of values has scattering in proportion to the density of states, which in doped crystals missed measurements by more, nearly always falling short, and sometimes had the wrong sign.", "The highest power factor is sought among the dopings of 10¹⁷ to 10²¹ per cm³ that give the coefficient the carriers' own sign, and leave the Fermi level within 0.5 eV of the gap.", "Doping only moves the Fermi level in the static crystal's bands, which is crude at 10²¹ per cm³. Phonon drag and polarons are left out, and whether the crystal can be so doped or so heated isn't calculated.", "The remaining notes are on the crystal's structure and ground state.", "The measured crystal that matches it was made under high pressure, and may be only metastable at normal pressure.", "A real form can lie above another if it is made at high pressure or temperature. DFT can also misrank two forms, as r²SCAN puts rutile above anatase, and hcp Co above bcc.", "The gap in r²SCAN is typically 20 to 30% too narrow, by our tests."], "caution": "Some of these results are doubtful; see the notes after them.", "values": {"net_doping_per_cm3": [1e+18, 1e+19, 1e+20, 1e+21], "seebeck_coefficient_microvolt_per_K": {"300 K": [-383, -194, -59, null], "600 K": [-473, -278, -110, null], "900 K": [-527, -331, -150, null]}, "seebeck_coefficient_with_scattering_by_density_of_states_microvolt_per_K": {"300 K": [-339, -155, -37, null], "600 K": [-427, -234, -76, null], "900 K": [-478, -283, -109, null]}, "seebeck_coefficient_by_axis_microvolt_per_K": {"best conducting": {"300 K": [-383, -195, -59, null], "600 K": [-474, -279, -110, null], "900 K": [-527, -331, -150, null]}, "second": {"300 K": [-383, -194, -59, null], "600 K": [-473, -279, -110, null], "900 K": [-528, -331, -151, null]}, "third": {"300 K": [-383, -194, -59, null], "600 K": [-473, -278, -109, null], "900 K": [-526, -330, -150, null]}}, "conductivity_over_relaxation_time_1e18_per_ohm_m_s": {"300 K": [0.065, 0.65, 6.2, null], "600 K": [0.064, 0.64, 6.1, null], "900 K": [0.062, 0.62, 6.0, null]}, "conductivity_over_relaxation_time_by_axis_1e18_per_ohm_m_s": {"best conducting": {"300 K": [0.067, 0.67, 6.4, null], "600 K": [0.065, 0.65, 6.3, null], "900 K": [0.064, 0.64, 6.2, null]}, "second": {"300 K": [0.066, 0.66, 6.3, null], "600 K": [0.065, 0.65, 6.2, null], "900 K": [0.063, 0.63, 6.2, null]}, "third": {"300 K": [0.063, 0.63, 6.0, null], "600 K": [0.061, 0.61, 5.9, null], "900 K": [0.06, 0.6, 5.8, null]}}, "fermi_level_above_the_conduction_band_bottom_eV": {"300 K": [-0.05, 0.02, 0.18, null], "600 K": [-0.15, -0.03, 0.17, null], "900 K": [-0.28, -0.1, 0.14, null]}, "conductivity_mass_in_electron_masses": {"300 K": [0.43, 0.43, 0.45, null], "600 K": [0.44, 0.44, 0.46, null], "900 K": [0.45, 0.45, 0.47, null]}, "seebeck_mass_in_electron_masses": {"300 K": [0.42, 0.43, 0.43, null], "600 K": [0.43, 0.43, 0.43, null], "900 K": [0.43, 0.43, 0.44, null]}, "highest_power_factor_over_relaxation_time_1e10_W_per_m_K2_s": {"300 K": 2.7, "600 K": 7.5, "900 K": 14}, "doping_at_that_power_factor_per_cm3": {"300 K": 3e+19, "600 K": 7e+19, "900 K": 1e+20}, "seebeck_coefficient_at_that_power_factor_microvolt_per_K": {"300 K": -130, "600 K": -133, "900 K": -130}, "gap_of_these_bands_eV": 6.26}, "structure": {"cell": {"a": 7.937, "b": 8.604, "c": 10.274, "beta": 94.99}, "sites": [["Ca", "4e", 0.0008, 0.2141, 0.128], ["Ca", "4e", 0.4653, 0.2413, 0.1461], ["Al", "4e", 0.1787, 0.5559, 0.1388], ["Al", "4e", 0.2255, 0.0591, 0.3682], ["Al", "4e", 0.2934, 0.6081, 0.6162], ["Al", "4e", 0.304, 0.0976, 0.8901], ["O", "4e", 0.0212, 0.5156, 0.8301], ["O", "4e", 0.151, 0.7424, 0.0726], ["O", "4e", 0.2147, 0.0654, 0.0393], ["O", "4e", 0.23, 0.2442, 0.2921], ["O", "4e", 0.2712, 0.0777, 0.5376], ["O", "4e", 0.2844, 0.5752, 0.2974], ["O", "4e", 0.3495, 0.5665, 0.7824], ["O", "4e", 0.4886, 0.6578, 0.5612]], "relaxed_in": "r²SCAN", "starting_structure": "a measured one from the Crystallography Open Database"}, "ground_state": {"method": "r²SCAN", "program": "dft", "energy_above_hull_meV_per_atom": 10, "magnetic_order": "none"}, "notes_on_the_results": {"notes": ["The bands are r²SCAN's, corrected by a fit to HSE06's own levels at 34 k-points. Near the edges the fit misses a point that is left out of it by about 2 meV, on average.", "The bands have a gap of 6.26 eV, against a gap of 5.25 eV in r²SCAN with spin–orbit coupling.", "Within 0.3 eV of their bottom, the conduction bands have minima at Γ (one valley).", "The sums count the calculated bands' states within 1.2 eV of the band edges, with BoltzTraP2's limit on the Fermi function's argument (fd._FD_XMAX) set to 60. For the second set, our script finds the mean squared velocity at each energy in bins of 0.005 meV, on up to eight randomly shifted k-meshes.", "BoltzTraP2 interpolated the bands from 561 k-points that symmetry leaves distinct, and misses further points near the edges by about 1 meV. The crystal's lattice planes lie up to 10.2 Å apart, so each k-point near a band edge was put on a line of 16 across the zone, at right angles to those planes. As a check, the sums were repeated with lines of half as many, and with a Fourier series that is smoother from one line to the next, each time with other random shifts. That changes the given tables of Seebeck coefficients and conductivities by 2% or less, with a coefficient's size taken as at least 86 μV/K and at most 500.", "A null Seebeck coefficient at one doping is where the Fermi level would lie over 0.5 eV beyond the gap, which wasn't calculated.", "The remaining notes are on the crystal's structure and ground state.", "The crystal lies 10 meV per atom above another structure of this formula, one from the Materials Project in space group P2_1/m."]}, "run_times": {"this_property": ["r²SCAN+SOC single point with band energies, 5 runs (56 atoms, 18 k-points): from 35 s (bands at 4 k-points) to 1.9 min (bands at 42 k-points) on 16 vCPUs (AMD EPYC), summing to 7.0 min.", "Gaussian-process model of a hybrid's correction to the bands, 3 runs: 1 to 2 s each on 4 vCPUs, summing to 5 s.", "HSE06+SOC single point with band energies, 5 runs (56 atoms, 6 k-points, bands at 6 k-points, light settings): 2.8 to 3.1 min each on 32 vCPUs (AMD EPYC), summing to 14 min.", "r²SCAN+SOC single point with band energies, 9 runs (56 atoms, 18 k-points): from 2.0 min to 12 min (both of those: bands at 51 k-points) on 16 vCPUs (Intel Xeon), summing to 41 min.", "BoltzTraP2, band interpolation and Boltzmann transport, 3 runs (56 atoms): from 35 s (36 bands, 282 irreducible k-points) to 50 s (37 bands, 561 irreducible k-points) on 4 vCPUs, summing to 2.0 min.", "BoltzTraP2, band interpolation and search for valleys (56 atoms, 37 bands, 111 irreducible k-points): 4 s on 4 vCPUs (Intel Xeon).", "Together these used 21 vCPU-hours."]}}